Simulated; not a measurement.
{"formula": "Sc2Ti3TaN6", "space_group": "C2/m", "property": "plasma frequency and Fermi velocity", "method": {"name": "r²SCAN", "program": "The DFT code and BoltzTraP2 26.3.1", "known_error": "In our tests on 28 metals, its plasma frequencies missed the measured ones by 13% in the median and were mostly too high, most of all in the magnets Fe and FeSn, at 1.7 and 2.6 times the measured."}, "notes": ["BoltzTraP2 interpolated the bands from 12008 irreducible k-points. The sums over the Fermi surface are at 300 K, without spin–orbit coupling. The plasma frequency is Drude's, unscreened. All electrons are taken to have one mean free path λ, which isn't calculated. Correlations that make electrons heavier are left out."], "structure": {"cell": {"a": 5.312, "b": 9.199, "c": 5.307, "beta": 109.52}, "sites": [["Sc", "4g", 0, 0.1665, 0], ["Ti", "2c", 0, 0, 0.5], ["Ti", "4h", 0, 0.3291, 0.5], ["Ta", "2b", 0, 0.5, 0], ["N", "4i", 0.2575, 0, 0.2615], ["N", "8j", 0.2496, 0.1649, 0.744]], "relaxed_in": "r²SCAN", "starting_structure": "a calculated one from the Alexandria database"}, "values": {"plasma_frequency_eV": 5.23, "rms_fermi_velocity_1e5_m_per_s": 5.87, "resistivity_times_mean_free_path_1e-16_ohm_m2": 11.1, "lowest_plasma_frequency_eV": 4.4, "highest_plasma_frequency_eV": 5.97, "resistivity_times_mean_free_path_along_best_axis_1e-16_ohm_m2": 8.63, "resistivity_times_mean_free_path_along_worst_axis_1e-16_ohm_m2": 15.1}, "ground_state": {"method": "r²SCAN", "program": "dft", "energy_above_hull_meV_per_atom": 54, "magnetic_order": "none"}, "notes_on_the_results": {"notes": ["The plasma frequency is 5.97 eV at 2° from [101], 5.20 along b and 4.40 at 2° from [10−1], with a root mean square of 5.23. On their own k-mesh, these sums have 0.31 states per eV and atom at the Fermi level.", "The resistivity times λ is 8.63 × 10⁻¹⁶ Ω m² along [101], 11.4 along b and 15.1 along [10−1], with a harmonic mean of 11.1."]}, "run_times": {"this_property": ["r²SCAN single point with band energies, 17 runs (12 atoms, 448 k-points): from 10 s (bands at 165 k-points) to 37 s (bands at 1,715 k-points) on 16 vCPUs (AMD EPYC), summing to 6.5 min.", "BoltzTraP2, band interpolation and Boltzmann transport, 3 runs (12 atoms, 6 bands): from 8 s (165 irreducible k-points) to 12 s (1,241 irreducible k-points) on 4 vCPUs (Intel Xeon), summing to 29 s.", "BoltzTraP2, band interpolation and Boltzmann transport, 2 runs (12 atoms, 6 bands): 65 s (4,069 irreducible k-points) and 8.9 min (12,008 irreducible k-points) on 32 vCPUs (AMD EPYC).", "Together these used 7.1 vCPU-hours."]}}